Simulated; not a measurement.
{"material": "amorphous Be₀.₉Ca₀.₁O₁ on 4H-SiC", "family": "amorphous insulators on GaN and silicon carbide", "design": {"channel": "4H-SiC", "host": "Be", "guest": "Ca", "share": 0.1, "nitrogen": 0}, "what": "one cell of amorphous Be₀.₉Ca₀.₁O₁", "formula": "Be66Ca7O73", "method": "Quenched from the melt with the learned potential PET-MAD, which also gave the vibrations, and relaxed with its cell in r²SCAN (our DFT code). The gap with vibrations is from one snapshot, so its difference from the gap at rest is noisy. A gap is at Γ. It passes over one filled level for every 20 anions, and up to as many empty ones that are spread over fewer than ten atoms. The optical permittivity is from r²SCAN in VASP.", "check_against_measurements": {"summary": "Barriers for holes were compared with 18 photoemission values from three groups, mostly of simple oxides on GaN. A change of insulator within one group's values was 0.63 eV off, against 1.03 eV for predicting no change, but among the metal oxides alone it was hardly better than predicting no change. Barriers for electrons failed the same check (1.6 eV off, no better than no change), and oxynitrides, the interface's own dipole and the other properties are unchecked.", "properties": {"barrier for holes": {"bar": "missed, with an error in a change of 0.63 eV, where 0.5 was allowed and predicting no change gives 1.03", "least_change_taken_as_resolved": "0.65 eV"}}, "failed": {"barrier for electrons": "an error in a change of 1.63 eV, against a bar of 0.50 and 1.60 for predicting no change"}}, "known_limit": "Against 12 measured cases on GaN and SiC, ten of this method's conduction edges were within about 0.8 eV, as often high as low. MgO's was about 3 eV too low, and that of an oxide of Al and Ti 1.5 eV too high. So a change in the barrier for electrons between insulators was no better than predicting none.", "caveats": ["By our own rule, a cell is partly crystallised if its cations' strongest Bragg peak is over half a perfect crystal's. Glassy ones have 0.15 to 0.4 of it, and some lie between.", "The hybrid's gaps of these glasses can miss those of real films by about 2 eV either way. Silica's is 9.9 eV against a measured 8.9 (Afanas'ev and Stesmans, 2000), and MgO's barriers on GaN are 2.3 eV for holes and 0.1 for electrons, against a measured 1.2 and 2.8 (Supardan and colleagues, 2019)."], "quench_ps": 15.0, "partly_crystallised": false, "density_g_cm3": 2.375, "optical_permittivity_zz": 2.627, "gap_ev": {"r2scan": 4.8, "hse06": 5.891, "dielectric_dependent_pbe0": 7.876, "dielectric_dependent_pbe0_with_vibrations": 7.686}, "cations": {"Be": {"anions_around": 3.485, "median_bond_angstrom": 1.589}, "Ca": {"anions_around": 6.0, "median_bond_angstrom": 2.434}}, "largest_force_left_ev_angstrom": 0.013, "structure_from_learned_potential": {"lattice_angstrom": [[11.253, 0.0, 0.0], [0.0, 11.253, 0.0], [0.0, 0.0, 11.253]], "sites_fractional": [["O", 0.0654, 0.8601, 0.7519], ["Be", 0.7561, 0.5618, 0.7534], ["Be", 0.1178, 0.958, 0.8352], ["Be", 0.6294, 0.1206, 0.134], ["O", 0.2317, 0.2713, 0.4897], ["O", 0.9161, 0.1955, 0.2669], ["Be", 0.3002, 0.5299, 0.323], ["Be", 0.8992, 0.2473, 0.3987], ["Be", 0.1159, 0.7325, 0.7736], ["Be", 0.6194, 0.6613, 0.556], ["O", 0.546, 0.166, 0.0287], ["O", 0.623, 0.3971, 0.3555], ["O", 0.3674, 0.2561, 0.1863], ["Be", 0.8323, 0.7576, 0.5047], ["O", 0.5463, 0.7891, 0.5474], ["Be", 0.7775, 0.1793, 0.5825], ["Be", 0.1006, 0.3248, 0.7384], ["Ca", 0.6745, 0.6124, 0.2795], ["O", 0.3109, 0.1652, 0.9837], ["O", 0.1878, 0.8471, 0.2185], ["O", 0.5728, 0.0421, 0.362], ["Be", 0.5524, 0.0869, 0.9153], ["Be", 0.8002, 0.5081, 0.529], ["O", 0.7516, 0.6373, 0.4816], ["O", 0.8407, 0.6605, 0.8134], ["Be", 0.6657, 0.9527, 0.2833], ["Be", 0.7309, 0.3524, 0.4407], ["Be", 0.8737, 0.9444, 0.4346], ["Be", 0.0793, 0.389, 0.1525], ["O", 0.0756, 0.6265, 0.1538], ["Be", 0.4404, 0.9967, 0.3784], ["O", 0.6865, 0.4127, 0.5633], ["O", 0.104, 0.4129, 0.6199], ["O", 0.7932, 0.2585, 0.698], ["O", 0.8148, 0.9512, 0.9633], ["O", 0.6726, 0.9906, 0.1436], ["Be", 0.913, 0.0487, 0.2728], ["O", 0.2326, 0.0344, 0.8062], ["Be", 0.4606, 0.2451, 0.6473], ["O", 0.1771, 0.8387, 0.4497], ["Be", 0.3244, 0.0356, 0.9206], ["Be", 0.4944, 0.8817, 0.8446], ["Be", 0.791, 0.7598, 0.7225], ["Be", 0.2703, 0.8476, 0.1057], ["Be", 0.3283, 0.3799, 0.1276], ["Be", 0.5619, 0.4325, 0.4953], ["Be", 0.7988, 0.9612, 0.1021], ["O", 0.3135, 0.4967, 0.4578], ["Ca", 0.4745, 0.2318, 0.3448], ["Be", 0.3243, 0.3676, 0.5026], ["O", 0.8602, 0.4083, 0.4163], ["O", 0.1851, 0.3762, 0.0595], ["O", 0.2322, 0.7063, 0.8357], ["Be", 0.4235, 0.802, 0.6091], ["Be", 0.5851, 0.7448, 0.7715], ["Be", 0.8523, 0.3729, 0.7575], ["Be", 0.8857, 0.6608, 0.9385], ["O", 0.0009, 0.5921, 0.3843], ["O", 0.8064, 0.897, 0.7438], ["Be", 0.4993, 0.7915, 0.2895], ["Be", 0.185, 0.7076, 0.195], ["O", 0.6283, 0.8248, 0.3266], ["O", 0.3495, 0.4964, 0.2001], ["Be", 0.9224, 0.6936, 0.3306], ["O", 0.9563, 0.7597, 0.9973], ["Be", 0.699, 0.1221, 0.3559], ["Ca", 0.1746, 0.5802, 0.9811], ["Be", 0.2794, 0.305, 0.9478], ["Be", 0.7818, 0.9692, 0.6208], ["O", 0.5707, 0.2588, 0.7313], ["O", 0.9299, 0.9973, 0.5865], ["O", 0.4937, 0.6773, 0.2206], ["O", 0.3501, 0.1563, 0.662], ["O", 0.7616, 0.2141, 0.4492], ["Be", 0.3308, 0.7067, 0.7482], ["O", 0.0601, 0.6158, 0.7234], ["Be", 0.0395, 0.0204, 0.0859], ["O", 0.4511, 0.0101, 0.8559], ["Be", 0.0972, 0.5671, 0.2801], ["Be", 0.2283, 0.9321, 0.539], ["O", 0.1233, 0.1181, 0.1267], ["O", 0.209, 0.2953, 0.8281], ["O", 0.6991, 0.0781, 0.6274], ["Be", 0.1043, 0.2895, 0.5528], ["O", 0.4565, 0.332, 0.5353], ["Be", 0.7282, 0.9299, 0.8537], ["O", 0.1684, 0.052, 0.5393], ["O", 0.8414, 0.1862, 0.0208], ["O", 0.7235, 0.4361, 0.8024], ["Be", 0.4169, 0.2268, 0.0595], ["O", 0.9833, 0.382, 0.8037], ["O", 0.3963, 0.8711, 0.3352], ["O", 0.0457, 0.9831, 0.9499], ["O", 0.218, 0.6382, 0.3169], ["O", 0.7892, 0.0128, 0.3368], ["O", 0.7163, 0.4184, 0.1291], ["O", 0.3423, 0.9161, 0.6183], ["O", 0.8524, 0.679, 0.2195], ["Ca", 0.1515, 0.6289, 0.521], ["O", 0.6592, 0.2077, 0.2354], ["Be", 0.2196, 0.1737, 0.7471], ["O", 0.0843, 0.422, 0.2855], ["Be", 0.0152, 0.4805, 0.6984], ["O", 0.9008, 0.7513, 0.6259], ["Be", 0.0542, 0.8798, 0.3923], ["Be", 0.7903, 0.0899, 0.9481], ["Be", 0.2443, 0.0872, 0.0779], ["O", 0.8736, 0.5137, 0.652], ["O", 0.2939, 0.9617, 0.0385], ["O", 0.3516, 0.0911, 0.4132], ["O", 0.5269, 0.5643, 0.5146], ["Be", 0.2805, 0.1393, 0.5235], ["O", 0.0025, 0.2186, 0.4855], ["O", 0.9324, 0.807, 0.4078], ["Ca", 0.6062, 0.3591, 0.9568], ["O", 0.2935, 0.7068, 0.0933], ["O", 0.9513, 0.3592, 0.1063], ["Be", 0.974, 0.4596, 0.3653], ["O", 0.4032, 0.3634, 0.9948], ["Be", 0.9408, 0.6623, 0.1141], ["O", 0.01, 0.0021, 0.3621], ["Be", 0.3414, 0.0207, 0.7092], ["O", 0.7558, 0.879, 0.5145], ["Be", 0.397, 0.5837, 0.5305], ["O", 0.9247, 0.9809, 0.1478], ["Be", 0.9289, 0.6402, 0.6987], ["Be", 0.8456, 0.4494, 0.0855], ["Be", 0.6694, 0.3453, 0.2344], ["O", 0.0935, 0.1943, 0.6829], ["O", 0.6686, 0.6661, 0.698], ["O", 0.3361, 0.6773, 0.6105], ["Be", 0.039, 0.1015, 0.5727], ["Be", 0.9479, 0.8835, 0.6762], ["O", 0.6811, 0.0829, 0.8603], ["Be", 0.6756, 0.3512, 0.6922], ["Be", 0.8869, 0.24, 0.1418], ["Be", 0.6319, 0.8523, 0.463], ["O", 0.4499, 0.7726, 0.7693], ["Be", 0.2607, 0.8412, 0.3357], ["Be", 0.9432, 0.8907, 0.9709], ["O", 0.6225, 0.8418, 0.8617], ["Be", 0.6754, 0.1567, 0.7372], ["Be", 0.3861, 0.6267, 0.1625], ["Ca", 0.1383, 0.156, 0.3326], ["Ca", 0.0382, 0.2473, 0.9544], ["O", 0.8835, 0.56, 0.0229]]}, "structure_after_r2scan": {"lattice_angstrom": [[11.141, -0.126, 0.126], [-0.126, 11.241, 0.049], [0.126, 0.049, 11.41]], "sites_fractional": [["O", 0.0654, 0.8579, 0.7617], ["Be", 0.7582, 0.5587, 0.7534], ["Be", 0.1175, 0.959, 0.8394], ["Be", 0.6273, 0.124, 0.1338], ["O", 0.232, 0.2719, 0.4845], ["O", 0.9176, 0.1953, 0.269], ["Be", 0.3039, 0.5339, 0.3193], ["Be", 0.8991, 0.2466, 0.4007], ["Be", 0.1171, 0.7312, 0.7748], ["Be", 0.6218, 0.6621, 0.5597], ["O", 0.548, 0.1709, 0.0294], ["O", 0.6248, 0.3965, 0.357], ["O", 0.3672, 0.2584, 0.1825], ["Be", 0.8369, 0.7581, 0.5068], ["O", 0.5517, 0.7905, 0.5508], ["Be", 0.7785, 0.1748, 0.5814], ["Be", 0.1043, 0.3282, 0.736], ["Ca", 0.6689, 0.6093, 0.2873], ["O", 0.3113, 0.1696, 0.9801], ["O", 0.1886, 0.8495, 0.2194], ["O", 0.5667, 0.0426, 0.3619], ["Be", 0.5551, 0.0883, 0.9201], ["Be", 0.8002, 0.5096, 0.5315], ["O", 0.7545, 0.6384, 0.4847], ["O", 0.8432, 0.658, 0.8135], ["Be", 0.6567, 0.9549, 0.2803], ["Be", 0.7312, 0.3497, 0.4413], ["Be", 0.8607, 0.9321, 0.4092], ["Be", 0.0822, 0.3869, 0.1526], ["O", 0.0779, 0.6298, 0.1547], ["Be", 0.4341, 0.9943, 0.3794], ["O", 0.687, 0.4117, 0.5628], ["O", 0.1065, 0.416, 0.6164], ["O", 0.7941, 0.2569, 0.6931], ["O", 0.8123, 0.9509, 0.9649], ["O", 0.6648, 0.9924, 0.1423], ["Be", 0.9099, 0.051, 0.2707], ["O", 0.2338, 0.0363, 0.8057], ["Be", 0.4603, 0.2446, 0.6436], ["O", 0.1691, 0.8373, 0.4497], ["Be", 0.3265, 0.0387, 0.9191], ["Be", 0.492, 0.8812, 0.8489], ["Be", 0.7915, 0.7569, 0.7248], ["Be", 0.2728, 0.8537, 0.1072], ["Be", 0.3286, 0.3826, 0.124], ["Be", 0.5626, 0.4325, 0.4968], ["Be", 0.7937, 0.9641, 0.1019], ["O", 0.3169, 0.4994, 0.4522], ["Ca", 0.4692, 0.2321, 0.3417], ["Be", 0.3247, 0.3702, 0.4997], ["O", 0.8627, 0.4031, 0.4139], ["O", 0.1868, 0.3788, 0.0568], ["O", 0.2325, 0.7024, 0.8355], ["Be", 0.4257, 0.8042, 0.6094], ["Be", 0.5838, 0.745, 0.774], ["Be", 0.8519, 0.3652, 0.7593], ["Be", 0.8893, 0.6595, 0.937], ["O", 0.0045, 0.5893, 0.3845], ["O", 0.8, 0.8915, 0.7472], ["Be", 0.4982, 0.7901, 0.296], ["Be", 0.1875, 0.7118, 0.1926], ["O", 0.6284, 0.8257, 0.3308], ["O", 0.3481, 0.4997, 0.1952], ["Be", 0.9197, 0.6823, 0.3295], ["O", 0.9524, 0.761, 0.0002], ["Be", 0.6953, 0.1226, 0.3547], ["Ca", 0.1793, 0.5818, 0.9854], ["Be", 0.2852, 0.3084, 0.9423], ["Be", 0.7902, 0.9705, 0.6247], ["O", 0.5693, 0.2531, 0.7256], ["O", 0.9354, 0.0069, 0.616], ["O", 0.4928, 0.6785, 0.2253], ["O", 0.3474, 0.1558, 0.6557], ["O", 0.7579, 0.2104, 0.45], ["Be", 0.3308, 0.7051, 0.7454], ["O", 0.0629, 0.6174, 0.7176], ["Be", 0.0384, 0.0217, 0.0866], ["O", 0.4556, 0.0097, 0.8654], ["Be", 0.1003, 0.5691, 0.2784], ["Be", 0.2244, 0.9306, 0.5346], ["O", 0.1223, 0.1199, 0.1292], ["O", 0.2136, 0.3, 0.8252], ["O", 0.6989, 0.0722, 0.6289], ["Be", 0.1043, 0.2905, 0.552], ["O", 0.4554, 0.334, 0.5347], ["Be", 0.7254, 0.9246, 0.8582], ["O", 0.1654, 0.0501, 0.5421], ["O", 0.8421, 0.1831, 0.0248], ["O", 0.7245, 0.4311, 0.8003], ["Be", 0.4179, 0.2304, 0.057], ["O", 0.9837, 0.3813, 0.8004], ["O", 0.393, 0.8659, 0.3414], ["O", 0.0445, 0.9875, 0.9523], ["O", 0.2239, 0.6447, 0.3142], ["O", 0.7813, 0.0124, 0.3283], ["O", 0.7177, 0.4203, 0.1302], ["O", 0.3377, 0.9139, 0.6133], ["O", 0.8517, 0.6614, 0.2202], ["Ca", 0.1523, 0.6256, 0.5207], ["O", 0.6591, 0.2089, 0.2354], ["Be", 0.222, 0.1784, 0.7459], ["O", 0.0893, 0.4239, 0.2823], ["Be", 0.015, 0.4814, 0.6953], ["O", 0.9039, 0.7555, 0.6262], ["Be", 0.0477, 0.8782, 0.3946], ["Be", 0.7916, 0.0902, 0.9471], ["Be", 0.2437, 0.0912, 0.0765], ["O", 0.8753, 0.5174, 0.649], ["O", 0.2911, 0.9665, 0.0375], ["O", 0.3441, 0.0889, 0.4092], ["O", 0.5304, 0.5652, 0.5136], ["Be", 0.2774, 0.1403, 0.5209], ["O", 0.0008, 0.2179, 0.4882], ["O", 0.9273, 0.7993, 0.3981], ["Ca", 0.6109, 0.3667, 0.9621], ["O", 0.298, 0.7135, 0.0922], ["O", 0.9531, 0.3577, 0.1085], ["Be", 0.9779, 0.4563, 0.3637], ["O", 0.4074, 0.3678, 0.9924], ["Be", 0.9416, 0.6596, 0.113], ["O", 0.9964, 0.9988, 0.3675], ["Be", 0.3273, 0.0203, 0.6969], ["O", 0.765, 0.8841, 0.5118], ["Be", 0.3992, 0.5853, 0.5276], ["O", 0.921, 0.9806, 0.1493], ["Be", 0.9319, 0.6428, 0.6955], ["Be", 0.8502, 0.4499, 0.0884], ["Be", 0.6715, 0.3464, 0.2357], ["O", 0.0978, 0.1992, 0.6822], ["O", 0.6676, 0.6639, 0.702], ["O", 0.3374, 0.6751, 0.61], ["Be", 0.038, 0.1023, 0.5833], ["Be", 0.9511, 0.8874, 0.6863], ["O", 0.6836, 0.0839, 0.861], ["Be", 0.6762, 0.3466, 0.6895], ["Be", 0.8868, 0.2381, 0.1443], ["Be", 0.6373, 0.8548, 0.4648], ["O", 0.4488, 0.7775, 0.7646], ["Be", 0.2565, 0.8297, 0.3369], ["Be", 0.9408, 0.8918, 0.9731], ["O", 0.6173, 0.8351, 0.8707], ["Be", 0.6729, 0.1512, 0.7357], ["Be", 0.387, 0.6323, 0.1611], ["Ca", 0.1362, 0.1514, 0.3355], ["Ca", 0.0405, 0.2502, 0.9549], ["O", 0.8947, 0.5556, 0.0181]]}, "run_times": ["r²SCAN and HSE06 on the channel's crystal in our DFT code (8 atoms): 8 s on 16 vCPUs (Intel Xeon).", "melt, quench and vibrations of the glass with PET-MAD, 6 runs (146 atoms): 3,150 to 4,422 s each on 4 vCPUs (AMD EPYC).", "r²SCAN relaxation of the glass in our DFT code, 6 runs (146 atoms): 110 to 325 s each on 16 vCPUs (Intel Xeon).", "levels of the glass in our DFT code, once with HSE06 and twice with dielectric-dependent PBE0, 6 runs (146 atoms): 280 to 797 s each on 16 vCPUs (Intel Xeon).", "melt and quench of the insulator on the channel with PET-MAD, 10 runs (318 atoms): 688 to 2,479 s each on 16 vCPUs (AMD EPYC, Intel Xeon).", "r²SCAN relaxation of the stack in our DFT code, 10 runs (414 atoms): 169 to 435 s each on 16 vCPUs (Intel Xeon)."]}